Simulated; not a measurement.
{"property": "formation energy and charge levels of a defect in a 2D semiconductor or insulator", "host": "monolayer h-BN (honeycomb)", "formula": "BN", "defect": "Sn on a site of B beside a vacancy on a site of N", "symbol": "Sn_B–v_N", "series": ["Atoms on a site of B, beside a vacancy on a site of N, in monolayer h-BN, with what is put in changing", "Monolayers with Sn on the site of a cation beside a vacancy on the site of an anion, with the host changing"], "method": "Plane-wave PAW DFT in our DFT code, on a free-standing monolayer that repeats only in its plane, with no symmetry and no vibrations. r²SCAN+rVV10 made 73 rough relaxations in a cell of 50 sites at one k-point, from different sites, remade bonds, random moves and net spins, and from the lowest neutral shapes among 120 relaxations in the learned potential PET-MAD and in another. r²SCAN+rVV10 relaxed the lowest few at each charge in the main cell of 162 sites at Γ, and HSE06, which has no dispersion here, relaxed the lowest few of those, and each charge's shape at the next. r²SCAN+rVV10 also tried HSE06's lowest. rev-vdW-DF2 relaxed only r²SCAN+rVV10's lowest, or failing that HSE06's. Each of these three functionals has its own lattice, which is held. Forces were brought under 0.025 eV/Å. The charges from −2 to +2 were tried. The screened hybrid is a single point on HSE06's structure. It is r²SCAN with a share of exact exchange that follows the sheet's calculated screening, from 18% at short range to 100% at long range. Spin–orbit coupling is only in the values that name it, which are single points with any moment along the normal. Each listed charge's lowest state in the main cell was tested by our DFT code's search for lower electronic states. A charged cell is corrected to a lone defect by our own form of the dielectric-slab correction (after Komsa and others, Phys. Rev. X 4, 031044), with r²SCAN+rVV10's static polarisabilities and the far atoms' potentials.", "lab_check_and_known_error": "This kind missed its lab check for levels, sites and ionisation energies, and passed it for the type of doping. The levels were measured by tunnelling in Mo and W dichalcogenides on substrates, while these sheets are free, and are themselves uncertain by 0.1 to 0.35 eV. With spin–orbit shifts added, HSE06's one-electron levels missed 21 measured depths by 0.30 eV on average (14% of the gap, against a mark of 10%), mostly by being shallower, and ordered 87% of clearly different pairs rightly. Its charge transition levels missed 12 by 0.29 eV (15%), the screened hybrid's by 0.27 (14%), and both ordered only 55% rightly. HSE06 had the measured type of doping in 24 of 26 cases, and the site, shape or spin in 10 of 14, some of them measured on thicker crystals, and two hosts' ionisation energies missed by 3% on average. Before doubtful measurements were set aside those were 25 of 29, 10 of 15 and, for three hosts, 6%. No formation energy was checked against a measurement. In r²SCAN+rVV10, and mostly in Mo and W dichalcogenides, a cell about twice as large moved formation energies and levels by 0.02 eV on average (under 1% of the mean energy or gap), though a shallow carrier's can move by 0.2. In that functional VASP repeated 49 formation energies to 0.02 eV on average (0.7% of their mean size), and 99 levels to under 0.01 eV (0.3% of the gap). In 59 cases from across this kind, a search with three times the starts found an HSE06 state that was over 0.1 eV lower (4% of a typical gap) at 10 of 195 charges, by up to 0.85 eV, though at none in a Mo or W dichalcogenide.", "definitions": "A defect counts as named while its guests stay near their sites and no other atom leaves its own by most of a bond. Other defects of the same atoms, such as swaps, weren't searched in full. Charge transition levels are thermodynamic, between the lowest shapes and spins found at each charge, and include the weakly screened energy of charging a sheet in vacuum. Of the band gaps, only the screened hybrid's and G₀W₀'s have that energy too, so a level just beyond another method's edge (a negative depth) can be inside a free sheet's gap. The screened hybrid's depths can be a few tenths of an eV too large, as its gap is mostly wider than G₀W₀'s and lacks spin–orbit coupling. A substrate or a dielectric would narrow the gap, and make donors and acceptors shallower. A carrier spreads over the cell if its mean weight on the outer half of the atoms is over 60% of that on all. A charge that is only such a carrier isn't counted, and a method that doesn't hold a charge has no value for its levels. A defect that is positive at mid-gap acts as a donor, and one that is negative as an acceptor, while a neutral one may still be a deep trap. There two charges are given where a level lies within 0.1 eV, and a neutral defect's spread carrier counts as given up. The screening length is 2π times the in-plane polarisability. One-electron levels are Kohn–Sham eigenvalues above that method's valence band, aligned by the far atoms with no charge correction. They're among the ten bands on either side of the last filled one, less those that spread over the cell. Without spin or spin–orbit coupling each holds two electrons. HSE06's solid reservoirs have r²SCAN+rVV10's cells, which are scaled to its own minimum unless they hold layers, chains or molecules. In a limit that is rich in one of the host's elements, the monolayer sets the other's, and no further compound is considered. A method in which the monolayer is unstable against its elements has no such limits. Heights count from the bent sheet, and nearest atoms are in Å from the defect's middle, with z along the normal. Moments are Hirshfeld's. A small v is a vacancy.", "notes": ["The bottom of this sheet's conduction band is a weakly bound state near the vacuum level, so depths from it are less sure.", "Sn_B–v_N(+1) bends or strains the whole cell, so its energy depends on the cell's size.", "Sn_B–v_N(-1) bends or strains the whole cell, so its energy depends on the cell's size.", "In HSE06 the level to the charge +2 lies well inside the valence band, and isn't listed.", "In HSE06 the level to the charge -2 lies well inside the conduction band, and isn't listed."], "host_values": {"lattice_constants_Å": {"HSE06": [2.495], "r²SCAN+rVV10": [2.499], "rev-vdW-DF2": [2.509]}, "bonds_in_HSE06_Å": {"B–N": [1.44]}, "band_gap_eV": {"HSE06": 5.67, "screened hybrid": 7.72, "r²SCAN+rVV10": 5.21, "rev-vdW-DF2": 4.36, "r²SCAN+rVV10 with spin–orbit coupling": 5.21, "G₀W₀ from r²SCAN, on HSE06's structure": 7.34}, "valence_band_from_the_vacuum_eV": {"HSE06": -6.57, "screened hybrid": -7.85, "r²SCAN+rVV10": -6.04, "rev-vdW-DF2": -5.97, "r²SCAN+rVV10 with spin–orbit coupling": -6.04}, "static_screening_length_in_r²SCAN+rVV10_Å": 8.6, "formation_energy_eV_per_formula_unit": {"HSE06": -2.67, "r²SCAN+rVV10": -2.69, "rev-vdW-DF2": -2.55}}, "formation_energy_when_neutral_eV": {"caution": "Some of these results are doubtful; see the notes after them.", "from α-Sn, α-B and N₂ gas": {"HSE06": 8.75, "r²SCAN+rVV10": 8.66, "rev-vdW-DF2": 8.23}, "on the two limits": "They are lower bounds, since a guest's own compounds with the host's elements may form first, which can raise them by several eV.", "B-rich, with Sn from α-Sn": {"HSE06": 6.08, "r²SCAN+rVV10": 5.97, "rev-vdW-DF2": 5.68}, "N-rich, with Sn from α-Sn": {"HSE06": 6.08, "r²SCAN+rVV10": 5.97, "rev-vdW-DF2": 5.68}, "notes_on_the_results": {"caution": ["The defect bends or strains the whole cell, so its energies depend on the cell's size, and a substrate would change them."]}}, "energy_to_part_it_into_its_two_neutral_defects_eV": {"HSE06": 5.39, "r²SCAN+rVV10": 5.21, "rev-vdW-DF2": 5.23}, "charge_with_the_Fermi_level_at_mid_gap": {"HSE06": "0", "screened hybrid": "0", "r²SCAN+rVV10": "0", "rev-vdW-DF2": "0"}, "charges_stable_within_the_gap": {"HSE06": [1, 0, -1], "screened hybrid": [1, 0, -1]}, "charge_transition_levels": [{"transition": "(+1/0)", "from_the_vacuum_eV": {"HSE06": -6.22, "screened hybrid": -6.21, "r²SCAN+rVV10": -6.11, "rev-vdW-DF2": -6.34, "r²SCAN+rVV10 with spin–orbit coupling": -6.11}, "above_the_valence_band_eV": {"HSE06": 0.35, "screened hybrid": 1.64, "r²SCAN+rVV10": -0.07, "rev-vdW-DF2": -0.37, "r²SCAN+rVV10 with spin–orbit coupling": -0.07}, "below_the_conduction_band_eV": {"HSE06": 5.32, "screened hybrid": 6.08, "r²SCAN+rVV10": 5.28, "rev-vdW-DF2": 4.73, "r²SCAN+rVV10 with spin–orbit coupling": 5.28}}, {"transition": "(0/-1)", "from_the_vacuum_eV": {"HSE06": -1.93, "screened hybrid": -1.97, "r²SCAN+rVV10": -1.99, "rev-vdW-DF2": -2.19, "r²SCAN+rVV10 with spin–orbit coupling": -1.99}, "above_the_valence_band_eV": {"HSE06": 4.64, "screened hybrid": 5.88, "r²SCAN+rVV10": 4.05, "rev-vdW-DF2": 3.78, "r²SCAN+rVV10 with spin–orbit coupling": 4.05}, "below_the_conduction_band_eV": {"HSE06": 1.03, "screened hybrid": 1.85, "r²SCAN+rVV10": 1.15, "rev-vdW-DF2": 0.58, "r²SCAN+rVV10 with spin–orbit coupling": 1.15}}], "agreement_of_the_methods": "HSE06, r²SCAN+rVV10 and rev-vdW-DF2 agree on the sign of the formation energy from the elements, and span 0.52 eV, or 6% of the largest. HSE06, screened hybrid, r²SCAN+rVV10 and rev-vdW-DF2 agree on its charge at mid-gap. From the vacuum, the 4 functionals' (+1/0) levels span 0.23 eV, or 4% of HSE06's gap. From the vacuum, the 4 functionals' (0/-1) levels span 0.26 eV, or 5% of HSE06's gap.", "states": [{"charge": 1, "method": "HSE06", "net_spin_μB": 1, "structure": "One Sn lies 1.08 Å along the normal and 0.42 Å sideways from a site of B, with 2 N at 2.00 Å and 2 B at 2.55 Å. A site of N is empty, and around it B–B is 2.71 Å, against 2.50 Å in the perfect sheet. The two sites are 1.44 Å apart. The sheet bends by 0.7 Å across the cell.", "largest_moments_μB": ["Sn 0.54", "B 0.10", "B 0.10", "N 0.06", "N 0.06"], "Bader_charges_e": ["Sn +1.19"], "one_electron_levels_in_the_gap_eV": {"HSE06": ["0.00: up, filled, 59% on N, 22% on Sn, 19% on B", "2.96: up, empty, 64% on B, 23% on N, 13% on Sn", "3.95: up, empty, 60% on B, 24% on N, 16% on Sn", "5.34: up, empty, 71% on B, 23% on N, 6% on Sn", "5.60: up, empty, 55% on B, 36% on N, 10% on Sn", "5.65: up, empty, 50% on B, 38% on N, 12% on Sn", "1.57: down, empty, 48% on Sn, 31% on B, 21% on N", "3.27: down, empty, 63% on B, 23% on N, 14% on Sn", "4.31: down, empty, 62% on B, 24% on N, 14% on Sn", "5.56: down, empty, 76% on B, 23% on N", "5.64: down, empty, 53% on B, 43% on N"], "r²SCAN+rVV10 with spin–orbit coupling": ["0.92: empty", "2.13: empty", "2.48: empty", "3.24: empty", "3.59: empty", "4.56: empty", "4.80: empty", "4.94 (×2): empty", "4.98 (×2): empty", "5.01: empty", "5.07: empty", "5.19 (×3): empty"]}, "charge_correction_eV": 0.9, "nearest_atoms": ["Sn 0.00 -0.20 1.64", "B -1.36 1.61 0.45", "B 1.36 1.61 0.45", "N 1.41 -1.38 0.84", "N -1.41 -1.38 0.84", "N -1.25 2.99 0.36", "N 1.24 2.99 0.36", "N 2.50 0.81 0.39", "N -2.50 0.81 0.39", "B 1.28 -2.80 0.63", "B -1.28 -2.80 0.63", "B 2.57 -0.67 0.48", "B -2.57 -0.67 0.48", "B 0.00 3.73 0.33", "N 0.00 -3.49 0.64"]}, {"charge": 0, "method": "HSE06", "net_spin_μB": 0, "structure": "One Sn lies 1.44 Å along the normal and 0.34 Å sideways from a site of B, with 2 N at 2.07 Å. A site of N is empty, and around it B–B is 2.27 Å, against 2.50 Å in the perfect sheet. The two sites are 1.45 Å apart. The sheet bends by 0.6 Å across the cell.", "Bader_charges_e": ["Sn +1.13"], "one_electron_levels_in_the_gap_eV": {"HSE06": ["0.21: filled, 85% on N, 14% on B", "0.60: filled, 40% on Sn, 34% on N, 26% on B", "4.24: empty, 53% on B, 26% on Sn, 21% on N", "5.25: empty, 46% on B, 28% on Sn, 27% on N"], "r²SCAN+rVV10 with spin–orbit coupling": ["0.26 (×2): filled", "0.49 (×2): filled", "3.51 (×2): empty", "4.40 (×2): empty"]}, "nearest_atoms": ["Sn 0.00 -0.25 1.91", "B -1.13 1.59 0.25", "B 1.14 1.59 0.26", "N -1.38 -1.35 0.83", "N 1.38 -1.36 0.83", "N -2.38 0.84 0.24", "N 2.38 0.84 0.24", "N -1.22 3.01 0.18", "N 1.22 3.01 0.19", "B -2.49 -0.63 0.39", "B 2.49 -0.63 0.39", "B -1.27 -2.76 0.61", "B 1.27 -2.76 0.61", "B 0.00 3.77 0.16", "N 0.00 -3.48 0.64"]}, {"charge": -1, "method": "HSE06", "net_spin_μB": 1, "structure": "One Sn lies 1.57 Å along the normal and 0.35 Å sideways from a site of B, with 2 N at 2.11 Å. A site of N is empty, and around it B–B is 1.98 Å, against 2.50 Å in the perfect sheet. The two sites are 1.44 Å apart. The sheet bends by 0.6 Å across the cell.", "largest_moments_μB": ["Sn 0.33", "B 0.19", "B 0.18"], "Bader_charges_e": ["Sn +0.91"], "one_electron_levels_in_the_gap_eV": {"HSE06": ["0.16: up, filled, 86% on N, 14% on B", "0.29: up, filled, 74% on N, 15% on Sn, 10% on B", "0.94 (×2): up, filled, 60% on N, 21% on Sn, 20% on B", "3.77: up, filled, 48% on B, 30% on Sn, 21% on N", "0.09: down, filled, 85% on N, 15% on B", "0.18: down, filled, 85% on N, 14% on B", "0.37: down, filled, 78% on N, 11% on B, 11% on Sn", "0.97: down, filled, 81% on N, 17% on B", "1.20: down, filled, 47% on Sn, 30% on N, 23% on B", "5.04: down, empty, 52% on B, 29% on Sn, 19% on N"], "r²SCAN+rVV10 with spin–orbit coupling": ["0.09: filled", "0.19 (×2): filled", "0.30: filled", "0.37: filled", "0.84: filled", "1.01 (×2): filled", "1.03: filled", "3.39: filled", "4.36: empty"]}, "charge_correction_eV": 0.94, "nearest_atoms": ["Sn 0.01 -0.25 1.95", "B 0.98 1.56 0.12", "B -1.00 1.56 0.10", "N -1.37 -1.35 0.79", "N 1.37 -1.35 0.78", "N -2.34 0.83 0.09", "N 2.33 0.83 0.09", "B -2.46 -0.62 0.29", "B 2.46 -0.62 0.28", "N -1.21 3.02 0.15", "N 1.20 3.02 0.19", "B -1.27 -2.74 0.59", "B 1.27 -2.74 0.57", "B 0.00 3.77 0.17", "N 0.00 -3.48 0.63"], "next_states_found": [{"higher_by_eV": {"HSE06": 0.29}, "net_spin_μB": 1, "structure": "One Sn lies 1.32 Å along the normal and 0.56 Å sideways from a site of B, with 2 N at 2.18 Å and 2 B at 2.41 Å. A site of N is empty, and around it B–B is 2.63 Å, against 2.50 Å in the perfect sheet. The two sites are 1.44 Å apart. The sheet bends by 0.8 Å across the cell."}]}], "run_times": ["r²SCAN+rVV10 single point in our DFT code (50 atoms): 9 s on 4 vCPUs (AMD EPYC).", "r²SCAN+rVV10 rough relaxations of the search, up to eight in turn, in our DFT code, 14 runs (49 atoms): 56 to 1,907 s each on 4 vCPUs (AMD EPYC, Intel Xeon).", "relaxations with a learned potential, and not DFT (49 atoms): 8 s on one shared H100.", "relaxations with the learned potential PET-MAD, and not DFT (49 atoms): 168 s on 16 vCPUs (AMD EPYC).", "r²SCAN+rVV10 single point in our DFT code, 7 runs (161 to 162 atoms): 26 to 272 s each on 16 vCPUs (AMD EPYC, Intel Xeon).", "r²SCAN+rVV10 relaxation in our DFT code, 9 runs (161 atoms): 143 to 1,953 s each on 16 vCPUs (AMD EPYC, Intel Xeon).", "HSE06 single point in our DFT code (162 atoms): 16 s on one H200.", "HSE06 relaxation in our DFT code, 14 runs (161 atoms): 13 to 55 s each on one H200.", "HSE06 search for a lower electronic state in our DFT code, 5 runs (161 atoms): 24 to 31 s each on one H200.", "r²SCAN+rVV10 search for a lower electronic state in our DFT code, 5 runs (161 atoms): 70 to 2,790 s each on 16 vCPUs (AMD EPYC, Intel Xeon).", "screened hybrid single point in our DFT code (162 atoms): 33 s on one H200.", "screened hybrid single point with a search for a lower electronic state in our DFT code, 5 runs (161 atoms): 34 to 75 s each on one H200.", "rev-vdW-DF2 single point in our DFT code (162 atoms): 27 s on 16 vCPUs (AMD EPYC).", "rev-vdW-DF2 relaxation with a search for a lower electronic state in our DFT code, 5 runs (161 atoms): 135 to 724 s each on 16 vCPUs (AMD EPYC, Intel Xeon).", "r²SCAN+rVV10 spin–orbit single point in our DFT code (162 atoms): 14 s on one H200.", "r²SCAN+rVV10 spin–orbit single point with a search for a lower electronic state in our DFT code, 5 runs (161 atoms): 9 to 27 s each on one H200."]}